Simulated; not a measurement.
{"formula": "Y6Te5Se", "space_group": "C2/m", "property": "orbital make-up of the electronic states", "method": {"name": "r²SCAN+rVV10, with Löwdin's projections of the states", "program": "our DFT code", "known_error": "In our tests on 61 crystals, our DFT code and VASP agreed within 0.05 eV on a centre and 1 point on a share nine times in ten, but another choice of orbitals often changes a share by 10 to 60% of itself, and typically moves a centre by 0.1 eV, or by 0.3 for an early metal's d and 0.7 for a metal's p."}, "notes": ["Our DFT code projects the states on free atoms' orbitals, made orthogonal by Löwdin's method, and our own script averages over energy, so counts and shares are approximate.", "A shell's centre is the mean energy of the middle 80% of its filled states, over all its element's atoms, and its marks are the means around their 10% and 90% points. Its count includes its share of the bonds, so a formally empty shell has one too.", "Energies are from the Fermi level, and states are counted down to −17 eV. A shell may have gaps between its marks, so its centre is a mean and needn't be a level. Weight in a distant band can pull a mark far out, and the centre too.", "Densities of states are of both spins, and are converged to about 5%, except beside narrow peaks and in dips. Those at the Fermi level are averaged over about 0.1 eV, so beside a steep edge they take in its tail.", "The rest of the states lies in shells that aren't named, such as most elements' outer s, or in no orbital, as between the atoms. Most metals' empty p shells aren't projected on, so their neighbours' counts and shares take in part of that weight.", "The d shell of Y is wide enough to take in part of the neighbours' states, so its weight in the filled states and at the Fermi level can be too high.", "These states are calculated without spin–orbit coupling, which would split Se 4p and Te 5p."], "values": {"filled_shells": {"Y 4d": {"electrons_per_atom": 2.3, "centre_eV": null, "lower_mark_eV": null, "upper_mark_eV": -0.3}, "Te 5s": {"electrons_per_atom": 1.6, "centre_eV": -12.78, "lower_mark_eV": -13.2, "upper_mark_eV": -12.4}, "Te 5p": {"electrons_per_atom": 4.5, "centre_eV": -4.42, "lower_mark_eV": -5.7, "upper_mark_eV": -3.3}, "Se 4p": {"electrons_per_atom": 4.4, "centre_eV": -5.48, "lower_mark_eV": -6.2, "upper_mark_eV": -4.6}}, "states_at_the_fermi_level_per_eV_per_atom": 0.29, "mean_states_per_eV_per_atom_in_ranges_from_the_fermi_level": {"−1.5 to 0 eV": 0.32, "−0.3 to 0 eV": 0.41, "0 to 0.3 eV": 0.3, "0 to 1.5 eV": 0.76}, "shares_at_the_fermi_level_percent": {"Y 4d": 85, "Te 5p": 6, "Te 5s": 1, "Se 4p": 1, "the rest": 8}, "states_at_the_fermi_level_per_eV_per_atom_of_its_element": {"Y 4d": 0.49, "Te 5s": 0.005, "Te 5p": 0.044, "Se 4p": 0.019}}, "structure": {"cell": {"a": 7.468, "b": 12.916, "c": 7.431, "beta": 109.28}, "sites": [["Y", "4i", 0.2786, 0, 0.737], ["Y", "8j", 0.2252, 0.3485, 0.7272], ["Te", "2a", 0, 0, 0], ["Te", "4g", 0, 0.3233, 0], ["Te", "4h", 0, 0.1641, 0.5], ["Se", "2d", 0, 0.5, 0.5]], "relaxed_in": "r²SCAN+rVV10", "starting_structure": "a calculated one from the Alexandria database"}, "ground_state": {"method": "r²SCAN+rVV10", "program": "our DFT code", "energy_above_hull_meV_per_atom": 31, "magnetic_order": "none"}, "notes_on_the_results": {"notes": ["Part of Y 4d lies far down, among the s bands, which pull its lower mark down to −9.2 eV, and can pull its centre too, which comes out at −3.24 eV, so neither is given as a value.", "Within 1.5 eV of the Fermi level the density of states, per eV and atom and averaged over about 0.1 eV, is highest (1.24) at the upper end of that range. Within 1.5 eV of the Fermi level it is lowest (0.099) at the lower end of that range."]}, "run_times": {"this_property": ["Our DFT code, r²SCAN+rVV10 single point with density of states (12 atoms, 180 k-points, 1,210-point k-mesh for the density of states): 64 s on 16 vCPUs (AMD EPYC)."]}}